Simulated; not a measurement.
{"formula": "CuGaSe2", "space_group": "I-42d", "property": "relaxed structure and ground state", "method": {"name": "r²SCAN+D3", "program": "dft", "in_general": "The crystal is relaxed with density functional theory in a plane-wave PAW code, using r²SCAN+D3, with spin. That is r²SCAN, a meta-GGA functional, with the D3(BJ) correction for dispersion forces. DFT starts from a learned potential's guess (PET-MAD or PET-OMat) where that lies near the starting structure, and from the starting structure too where the guess goes far. A few collinear magnetic orders are tried wherever a moment survives, and the relaxation keeps the starting symmetry unless such an order lowers it. All this is at 0 K, for perfectly ordered crystals, without zero-point energy, spin–orbit coupling or a Hubbard U. D3 adds an attraction between pairs of atoms, whose strength goes by their elements and their numbers of neighbours. It is used with Becke–Johnson damping and without its three-body term. D4 has one, but its pair terms differ too, since they depend on charges and have other fitted numbers. In the binding between layers, chains or molecules, that difference outweighed the triples in about half of 38 crystals that we compared. For some elements the pairs' strength can change abruptly with the number of neighbours, which put steps of up to 75 meV per atom in the energies of their measured crystals as we scaled the cells. Such steps turned up with Cr, Mn, Fe, Co, Ni, Ge, Mo, Tc, Ru, Pd, In, Sn, W, Re, Tl and Pb, though seldom with some of them."}, "values": {"volume_Å3_per_atom": 21.45, "density_g_per_cm3": 5.64, "formation_energy_eV_per_atom": -0.556, "band_gap_eV": 0.64, "least_direct_gap_eV": 0.64, "magnetic_order": "none"}, "structure": {"cell": {"a": 5.577, "c": 11.036}, "sites": [["Cu", "4a", 0, 0, 0], ["Ga", "4b", 0, 0, 0.5], ["Se", "8d", 0.2459, 0.25, 0.125]], "relaxed_in": "r²SCAN+D3", "starting_structure": "a measured one from the Crystallography Open Database", "before_relaxation": {"space_group": "I-42d", "cell": {"a": 5.619, "c": 11.026}, "sites": [["Cu", "4a", 0, 0, 0], ["Ga", "4b", 0, 0, 0.5], ["Se", "8d", 0.2506, 0.25, 0.125]]}}, "measured": ["Measured at 293 K: a = 5.619 Å and c = 11.026 Å (Souilah et al., Journal of Solid State Chemistry, 2010; COD 1563485). The relaxed volume is 1.4% smaller. In the measured cell, the relaxed fractional coordinates put every atom within 0.03 Å of its measured place."], "notes_on_the_results": {"notes": ["Relaxed CuGaSe₂: space group I-42d, 8 atoms in the primitive cell, 21.45 Å³ per atom, 5.64 g/cm³", "Neighbours: Cu has 4 Se at 2.39 Å [CuSe₄ tetrahedron]. Ga has 4 Se at 2.42 Å [GaSe₄ tetrahedron]. Se has 2 Cu at 2.39 Å and 2 Ga at 2.42 Å. The shortest Cu–Cu distance is 3.92 Å, Cu–Ga 3.92 Å and Ga–Ga 3.92 Å.", "Formation energy: −0.556 eV per atom, from fcc Cu (space group Fm-3m), α-Ga (space group Cmce) and trigonal Se (space group P3_121).", "Magnetism: no moments survive from a start with parallel spins.", "Band gap (r²SCAN+D3): 0.64 eV, direct, at Γ."]}, "run_times": {"this_calculation": ["r²SCAN+D3 single point, 3 runs (8 atoms): from 11 s (245 k-points) to 22 s (75 k-points, spin-polarised) on 4 vCPUs (Intel Xeon), summing to 47 s.", "r²SCAN+D3 relaxation (8 atoms, 5×5×5 k-mesh, 5 steps): 40 s on 4 vCPUs (Intel Xeon).", "r²SCAN+D3 single point with band energies, 2 runs (8 atoms, 147 k-points): 11 s (bands at 3 k-points) and 60 s (bands at 90 k-points) on 4 vCPUs (Intel Xeon).", "s-dftd3, D3 dispersion energies at several volumes (8 atoms): 1 s on 4 vCPUs (AMD EPYC).", "Together these used 11 vCPU-minutes."]}}